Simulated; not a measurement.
{"formula": "BiSc(BO3)2", "space_group": "R-3", "property": "Seebeck coefficient against doping and temperature", "of": {"carriers": "electrons"}, "method": {"name": "Boltzmann equation at a constant relaxation time, on HSE06's bands with spin–orbit coupling, as our own script fitted them to its levels and r²SCAN's", "program": "The DFT code and BoltzTraP2 26.3.1", "known_error": "In our only tests with gaps over 1 eV in r²SCAN, on three oxides and TiCoSb, whose gaps reach 2.2 eV, it fell short of all 14 measured coefficients, typically by a third."}, "notes": ["BoltzTraP2 interpolated the bands from 332 k-points that symmetry leaves distinct, and misses further points near the edges by about 1 meV.", "Each mass is that of one parabolic band with as many electrons and the same conductivity or Seebeck coefficient.", "The values without an axis are for grains of all orientations side by side.", "While one sign of carrier conducts, the coefficient depends on how the relaxation time changes with energy, and not on its length. The second set of values has scattering in proportion to the density of states, which in doped crystals missed measurements by more, nearly always falling short, and sometimes had the wrong sign.", "Doping only moves the Fermi level in the static crystal's bands, which is crude at 10²¹ per cm³. Phonon drag and polarons are left out, and whether the crystal can be so doped or so heated isn't calculated.", "The remaining notes are on the crystal's structure and ground state.", "With spin–orbit coupling a gap in r²SCAN is usually too narrow, so it needn't be nearer the real one than the gap without."], "caution": "Some of these results are doubtful; see the notes after them.", "structure": {"cell": {"a": 4.949, "c": 16.133}, "sites": [["Bi", "3a", 0, 0, 0], ["Sc", "3b", 0, 0, 0.5], ["B", "6c", 0, 0, 0.2438], ["O", "18f", 0.0341, 0.2937, 0.2448]], "relaxed_in": "r²SCAN", "starting_structure": "a calculated one, made by putting other elements into a structure from the Materials Project or the Crystallography Open Database and relaxing it with the learned potential PET-OMat"}, "values": {"net_doping_per_cm3": [1e+18, 1e+19, 1e+20, 1e+21], "seebeck_coefficient_microvolt_per_K": {"300 K": [-653, -455, -262, -102], "600 K": [-747, -549, -352, -166], "900 K": [-788, -590, -392, -196]}, "seebeck_coefficient_with_scattering_by_density_of_states_microvolt_per_K": {"300 K": [-589, -392, -200, -41], "600 K": [-680, -482, -285, -99], "900 K": [-731, -533, -335, -141]}, "seebeck_coefficient_by_axis_microvolt_per_K": {"a": {"300 K": [-652, -454, -261, -100], "600 K": [-745, -547, -350, -163], "900 K": [-786, -587, -389, -194]}, "c": {"300 K": [-654, -456, -263, -104], "600 K": [-751, -552, -356, -170], "900 K": [-792, -594, -396, -200]}}, "conductivity_over_relaxation_time_1e18_per_ohm_m_s": {"300 K": [0.016, 0.16, 1.6, 13], "600 K": [0.011, 0.11, 1.1, 9.7], "900 K": [0.0081, 0.081, 0.8, 7.2]}, "conductivity_over_relaxation_time_by_axis_1e18_per_ohm_m_s": {"a": {"300 K": [0.015, 0.15, 1.5, 12], "600 K": [0.011, 0.11, 1.0, 8.9], "900 K": [0.0074, 0.074, 0.73, 6.5]}, "c": {"300 K": [0.019, 0.19, 1.8, 15], "600 K": [0.013, 0.13, 1.3, 11], "900 K": [0.0096, 0.096, 0.95, 8.5]}}, "fermi_level_above_the_conduction_band_bottom_eV": {"300 K": [-0.13, -0.07, -0.01, 0.08], "600 K": [-0.33, -0.21, -0.09, 0.04], "900 K": [-0.56, -0.38, -0.2, -0.01]}, "conductivity_mass_in_electron_masses": {"300 K": [1.7, 1.7, 1.8, 2.2], "600 K": [2.5, 2.5, 2.5, 2.9], "900 K": [3.5, 3.5, 3.5, 3.9]}, "seebeck_mass_in_electron_masses": {"300 K": [3.4, 3.4, 3.5, 3.7], "600 K": [3.6, 3.6, 3.6, 3.5], "900 K": [3.3, 3.3, 3.3, 3.1]}, "highest_power_factor_over_relaxation_time_1e10_W_per_m_K2_s": {"300 K": 15, "600 K": 27, "900 K": 28}, "doping_at_that_power_factor_per_cm3": {"300 K": 5e+20, "600 K": 9e+20, "900 K": 1e+21}, "seebeck_coefficient_at_that_power_factor_microvolt_per_K": {"300 K": -147, "600 K": -177, "900 K": -196}, "gap_of_these_bands_eV": 4.25}, "ground_state": {"method": "r²SCAN", "program": "dft", "energy_above_hull_meV_per_atom": 0, "magnetic_order": "none"}, "notes_on_the_results": {"notes": ["The bands are r²SCAN's, corrected by a fit to HSE06's own levels at 50 k-points. Near the edges the fit misses a point that is left out of it by about 2 meV, on average.", "The bands have a gap of 4.25 eV, against a gap of 3.40 eV in r²SCAN with spin–orbit coupling.", "Within 0.3 eV of their bottom, the conduction bands have minima at the zone-boundary point k = (0.5, 0, 0.5) (3 valleys) and at the zone-boundary point k = (0, 0, 1.5) (one valley, 0.15 eV higher). Here k is in the reciprocal axes of the conventional cell. Valleys with a barrier of under 15 meV between them count as one.", "The highest power factor is sought among the dopings of 10¹⁷ to 10²¹ per cm³ that give the coefficient the carriers' own sign, and leave the Fermi level within 0.5 eV of the gap. At 900 K it is still rising at one of those limits.", "The remaining notes are on the crystal's structure and ground state.", "Without spin–orbit coupling, a wide gap in r²SCAN of an oxide of Bi is typically within about 10% of the measured edge of absorption."]}, "run_times": {"this_property": ["r²SCAN+SOC single point with band energies, 4 runs (10 atoms, 98 k-points): from 10 s (bands at 74 k-points) to 23 s (bands at 153 k-points) on 16 vCPUs (AMD EPYC), summing to 57 s.", "r²SCAN+SOC single point with band energies (10 atoms, 98 k-points, bands at 4 k-points): 9 s on 4 vCPUs (Intel Xeon).", "Gaussian-process model of a hybrid's correction to the bands, 3 runs: 1 to 2 s each on 4 vCPUs (Intel Xeon), summing to 4 s.", "HSE06+SOC single point with band energies, 2 runs (10 atoms, 4×4×4 k-mesh, light settings): 56 s (bands at 16 k-points) and 74 s (bands at 20 k-points) on 16 vCPUs (AMD EPYC).", "BoltzTraP2, band interpolation and Boltzmann transport (10 atoms, 3 bands, 332 irreducible k-points): 5 s on 4 vCPUs (Intel Xeon).", "BoltzTraP2, band interpolation and search for valleys (10 atoms, 3 bands, 332 irreducible k-points): 3 s on 4 vCPUs (Intel Xeon).", "Together these used 51 vCPU-minutes."]}}